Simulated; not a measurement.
{"formula": "Al2AmSe4", "space_group": "Cccm", "property": "magnetic ordering temperature, exchange couplings and magnons", "method": {"name": "r²SCAN+rVV10 fit to collinear orders' energies, with a classical Monte Carlo", "program": "The DFT code and UppASD 6.0.2", "known_error": "Our tests had too few crystals with such spins to give its error."}, "notes": ["The couplings are from the energies of collinear orders, with the relaxed crystal held. 15 runs were made, in cells of up to 28 atoms. The k-meshes have 16 to 32 points.", "The Curie–Weiss temperature is much rougher than an ordering temperature, and can have the wrong sign where couplings compete.", "With the same couplings, quantum spins S would have mean-field and Curie–Weiss temperatures (S + 1)/S times as large as these classical ones.", "The remaining notes are on the crystal's structure and ground state.", "Nearly all the compounds of Am from which the hull is built are copies of like elements' compounds, so a missing competing phase is likelier than usual.", "A partly filled 5f shell has several states in r²SCAN, and a calculation can end in one that is up to 0.1 eV per atom above the lowest, with another gap and another ranking of the magnetic orders. In our tests against measurement, r²SCAN bound trivalent americium too weakly, by about 0.8 eV for each Am atom, and tetravalent by 0.4. So it can make americium divalent where it really isn't.", "The ground state's moments on americium are the spins alone, without the orbital moments that spin–orbit coupling brings. In trivalent americium, the usual kind, the orbital moment cancels the spin, so americium may really have no moment.", "r²SCAN puts the filled 5f levels of americium too high and the empty ones too low, so the real gap may be much wider than r²SCAN's.", "With spin–orbit coupling a gap in r²SCAN+rVV10 is usually too narrow, so it needn't be nearer the real one than the gap without.", "r²SCAN+rVV10 can choose the wrong magnetic order, or give one to a crystal that really has none."], "caution": "The crystal's structure or ground state is in some doubt; see the notes after the results.", "values": {"curie_temperature_K": null}, "structure": {"cell": {"a": 6.214, "b": 10.717, "c": 10.762}, "sites": [["Al", "8l", 0.0011, 0.2591, 0], ["Am", "4a", 0, 0, 0.25], ["Se", "8k", 0.25, 0.25, 0.1701], ["Se", "8l", 0.2365, 0.9199, 0]], "relaxed_in": "r²SCAN+rVV10", "starting_structure": "a guess, made by putting other elements into another crystal's structure, with its cell estimated from like compounds, by learned potentials and a fit to DFT's volumes"}, "ground_state": {"method": "r²SCAN+rVV10", "program": "dft", "energy_above_hull_meV_per_atom": 0, "magnetic_order": "ferromagnetic"}, "notes_on_the_results": {"notes": ["Because of the f moments of Am, none of the figures below is given as a value.", "They are fitted to E = −Σ J e·e over pairs of unit vectors, so a positive J favours parallel spins. There are 6 couplings, out to 8.2 Å, which take in those of longer bonds. Of the couplings, 1 is too small to tell from none, and taken as none. The fit misses the energies by 0.03 meV per spin, where those energies span 4.2 meV per spin. The spins are Am 7.0 μB, by the orders' net moments. Spin–orbit coupling is left out, and the functional describes the f moments of Am badly, so what follows may be far from the truth.", "The chief couplings in meV, each with the first atom's number of such neighbours: Am–Am +1.01 (2 at 5.38 Å), +0.50 (4 at 6.19 Å), +0.08 (2 at 6.21 Å), −0.02 (4 at 8.20 Å), +0.05 (4 at 8.22 Å).", "All of one atom's couplings add up to: Am +4.30 meV.", "In the model this order is stable against every small turn, so no spiral, canting or other order lies lower.", "In a classical Monte Carlo (UppASD) it orders at 12 K, against 17 K in mean field. The Curie–Weiss temperature is +17 K for these classical spins.", "Magnons, by UppASD's linear spin-wave theory without anisotropy: their band is 2.4 meV wide, and the stiffness D of ħω = Dq² is 6.8 meV Å², the geometric mean of three principal values that run from 4.5 to 8.8. That is an exchange stiffness A of 0.11 pJ/m.", "The remaining notes are on the crystal's structure and ground state.", "One compound that might be among its lowest competing phases, Al₅Am₉Se₂₁ (structure by analogy, space group R3, with 70 atoms in its primitive cell), went uncalculated, so the energy above the hull may be too low."]}, "run_times": {"this_property": ["r²SCAN+rVV10 single point, 2 runs (14 atoms, 32 k-points, spin-polarised): 76 to 94 s each on 4 vCPUs (Intel Xeon).", "r²SCAN+rVV10 single point, 13 runs (28 atoms, 16 k-points, spin-polarised): 40 s to 1.8 min each on 16 vCPUs (Intel Xeon), summing to 16 min.", "UppASD, classical Heisenberg Monte Carlo temperature scan with the model's ground state and spin waves (2 spins and 16 couplings per cell, supercells of some thousands of spins): 18 s on 16 vCPUs (AMD EPYC).", "Together these used 4.5 vCPU-hours."]}}